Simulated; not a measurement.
{"formula": "Ba2RuO5", "space_group": "I4mm", "property": "relaxed structure and formation energy", "method": {"name": "r²SCAN", "program": "dft", "known_error": "On oxides and halides in our tests, it missed measured formation enthalpies by 0.07 eV per atom and volumes by 1% on average. Its competing phases and elements may have used any of our builds. Put on one zero, their energies agreed within 0.13 meV per atom in nine of ten, but about one magnetic run in fifty ended in another state."}, "notes": ["A learned potential took the relaxation's first steps, and DFT finished it. No distortion of lower symmetry was looked for, except any that an order of spins or orbitals brings, so the crystal may be unstable against one.", "The hull is built from a list of measured and predicted phases of these elements, in the same method. Most of those were relaxed by a learned potential and then loosely by DFT, which in a few left the potential's cell as it was.", "In our tests the cohesive energies of 22 transition metals missed by 0.4 eV per atom on average, and a compound carries its elements' errors in proportion.", "A label such as O1 counts that element's sites, in the structure's order.", "The formation energy is relative to bcc Ba, hcp Ru and O₂ molecules."], "caution": "Some of these results are doubtful; see the notes after them.", "values": {"formation_energy_eV_per_atom": -2.062, "energy_above_hull_meV_per_atom": 106, "cohesive_energy_eV_per_atom": 5.13, "band_gap_eV": 0.61, "gap_is_direct": false, "least_direct_gap_eV": 0.84, "density_g_per_cm3": 5.43, "volume_Å3_per_atom": 17.43, "magnetic_order": "none", "dimensions_of_bonding": 3, "is_polar": true, "nearest_neighbours_Å": {"Ru–O": 1.69, "Ba–O": 2.74}, "neighbours": {"Ba": "10 O (4 at 2.74, 4 at 3.02 and 2 at 3.09 Å)", "Ru": "5 O (1 at 1.69 and 4 at 1.89 Å) [RuO₅ square pyramid]", "O1": "1 Ru at 1.69 Å and 4 Ba at 3.09 Å", "O2": "1 Ru at 1.89 Å and 4 Ba (2 at 2.74 and 2 at 3.02 Å)"}, "shortest_distances_of_other_pairs_Å": {"Ba–Ru": 3.41, "Ba–Ba": 3.68}, "lowest_mixture_of_other_formulas": [{"formula": "Ba5Ru2O9(O2)", "space_group": "C2/c", "share_of_atoms": 0.562, "formation_energy_eV_per_atom": -2.271, "structure_is_from": "the Materials Project"}, {"formula": "Ba3Ru2O9", "space_group": "R-3c", "share_of_atoms": 0.438, "formation_energy_eV_per_atom": -2.036, "structure_is_from": "Alexandria"}], "energy_above_that_mixture_meV_per_atom": 106}, "structure": {"cell": {"a": 6.156, "c": 7.36}, "sites": [["Ba", "4b", 0, 0.5, 0], ["Ru", "2a", 0, 0, 0.2005], ["O", "2a", 0, 0, 0.9704], ["O", "8c", 0.2062, 0.2062, 0.2802]], "relaxed_in": "r²SCAN", "before_relaxation": {"source": "a calculated one from the Alexandria database", "space_group": "I4mm", "cell": {"a": 6.243, "c": 7.49}, "sites": [["Ba", "4b", 0, 0.5, 0], ["Ru", "2a", 0, 0, 0.2044], ["O", "2a", 0, 0, 0.9739], ["O", "8c", 0.2062, 0.2062, 0.284]]}}, "notes_on_the_results": {"notes": ["With a gap as narrow as this crystal's, r²SCAN can put the wrong valley lowest, as it does in Ge.", "Through its 10 O, Ba shares faces with 6 Ba and 2 Ru, edges with 2 Ru, and corners with 10 Ba. Through its 5 O, Ru shares faces with 4 Ba, and edges with 4 Ba.", "Another structure of this formula, one from OQMD in space group P4/mmm, lies 34 meV per atom below the crystal. That structure has a formation energy of −2.096 eV per atom and 16.7 Å³ per atom, and is listed with 16 atoms in its primitive cell. On its own mesh of k-points, that structure's gap is zero in r²SCAN (a full calculation may find another magnetic order, and a gap that differs by about 1 eV).", "No moments survive from a start with parallel spins. The first, coarse run had moments, which died in the relaxation.", "The band gap is indirect, from Γ to the zone-boundary point k = (0.5, 0, 0.5). The least direct gap lies at the zone-boundary point k = (0.5, 0.5, 0). Here k is in the reciprocal axes of the conventional cell.", "At its size, the gap in r²SCAN is typically 20 to 40% too narrow, by our tests, and can be under half the real one."]}, "run_times": {"relaxation_and_ground_state": ["The learned potential PET-MAD, first guess at the structure, which DFT may not use (8 atoms): 18 s on 4 vCPUs (AMD EPYC).", "r²SCAN single point, 3 runs (8 atoms): from 10 s (75 k-points, spin-polarised) to 13 s (360 k-points) on 4 vCPUs (AMD EPYC), summing to 33 s.", "r²SCAN relaxation, 2 runs (8 atoms, 7×7×7 k-mesh, spin-polarised, 6 steps): 11 to 15 s each on 16 vCPUs (AMD EPYC).", "r²SCAN single point with band energies, 2 runs (8 atoms, 192 k-points): 11 s (bands at 29 k-points) and 18 s (bands at 90 k-points) on 4 vCPUs (AMD EPYC).", "Together these used 12 vCPU-minutes."]}}